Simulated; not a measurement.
{"formula": "RbLiHgBr4", "space_group": "P2_1/m", "property": "electric field gradients and quadrupole couplings", "method": {"name": "r²SCAN+rVV10", "program": "dft", "known_error": "These runs use's own PAW data, which differ from the ground state's."}, "notes": ["The gradients are for atoms at rest. Vzz is the tensor's principal value of largest size. A coupling is the size of eQVzz/h, for the isotope's tabulated quadrupole moment Q (Stone, IAEA, INDC(NDS)-0833, 2021). A site's number counts its element's sites in the structure's order.", "Spin–orbit coupling is left out, which can move the gradients at and beside Hg. In our tests it moved some heavy elements' by next to nothing, and Bi's in Bi₂Se₃ by over half.", "We haven't compared a gradient at Hg with measurement, so the known error doesn't cover it.", "The remaining notes are on the crystal's structure and ground state.", "The gap of a halide in r²SCAN+rVV10 is typically 25 to 35% too narrow, by our tests."], "caution": "Some of these results are doubtful; see the notes after them.", "values": {"sites": {"Rb": {"Vzz_1e21_V_per_m2": -1.11, "asymmetry": 0.29, "isotope": "87Rb", "quadrupole_coupling_size_MHz": 3.57, "highest_NQR_line_MHz": 1.81}, "Li": {"Vzz_1e21_V_per_m2": -0.023, "asymmetry": 0.06, "isotope": "7Li", "quadrupole_coupling_size_MHz": 0.022, "highest_NQR_line_MHz": 0.011}, "Hg": {"Vzz_1e21_V_per_m2": 28.6, "asymmetry": 0.92, "Vzz_axis": "at 89° to its shortest bond (to Br)", "isotope": "201Hg", "quadrupole_coupling_size_MHz": 267, "highest_NQR_line_MHz": 151}, "Br1": {"Vzz_1e21_V_per_m2": 39.6, "asymmetry": 0.3, "isotope": "79Br", "quadrupole_coupling_size_MHz": 296, "highest_NQR_line_MHz": 150}, "Br2": {"Vzz_1e21_V_per_m2": 8.48, "asymmetry": 0.57, "isotope": "79Br", "quadrupole_coupling_size_MHz": 63.3, "highest_NQR_line_MHz": 33.3}, "Br3": {"Vzz_1e21_V_per_m2": 26.6, "asymmetry": 0.22, "isotope": "79Br", "quadrupole_coupling_size_MHz": 198, "highest_NQR_line_MHz": 100}}}, "structure": {"cell": {"a": 6.491, "b": 7.392, "c": 9.095, "beta": 102.82}, "sites": [["Rb", "2e", 0.2175, 0.25, 0.0644], ["Li", "2e", 0.3389, 0.25, 0.6867], ["Hg", "2e", 0.8167, 0.25, 0.6094], ["Br", "2e", 0.4488, 0.25, 0.4399], ["Br", "2e", 0.6586, 0.25, 0.8931], ["Br", "4f", 0.0942, -0.0063, 0.7171]], "relaxed_in": "r²SCAN+rVV10", "starting_structure": "a calculated one from the Alexandria database"}, "ground_state": {"method": "r²SCAN+rVV10", "program": "dft", "energy_above_hull_meV_per_atom": 40, "magnetic_order": "none"}, "notes_on_the_results": {"notes": ["Where the asymmetry is near 1, Vzz's sign and axis say little."]}, "run_times": {"this_property": ["r²SCAN+rVV10 single point with electric field gradients (14 atoms, 90 k-points): 17 s on 4 vCPUs (Intel Xeon)."]}}